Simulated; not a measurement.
{"property": "hyperfine couplings of a paramagnetic defect, as ESR and ENDOR would see them", "host": "zinc-blende GaAs", "formula": "GaAs", "defect": "Cl on a site of As", "symbol": "Cl_As", "charge": 1, "spin_S": "1/2", "method": "Every coupling is calculated by DFT, and not measured, in the plane-wave PAW program VASP 6.6.1 (a patched build), with the tensors as in Szász, Hornos, Marsman and Gali (Phys. Rev. B 88, 075202). Each is under its method's name: the screened hybrid HSE06; DD-PBE0, an unscreened hybrid with a share of 1/ε∞ = 0.086 of exact exchange (with ε∞ from r²SCAN in our DFT code); the meta-GGA r²SCAN; or the GGA PBEsol. With less exact exchange a trapped carrier tends to spread further. The cell has 216 sites, on r²SCAN's lattice from our DFT code, with one mean-value k-point, a cutoff of 280 eV and the PAW files As_GW, Cl_GW and Ga_GW. The starting structure and the spin came from an earlier search over sites, shapes and spins, in r²SCAN and HSE06 in our DFT code. HSE06 relaxed it at that spin, aiming at forces under 0.05 eV/Å. Each method was then made self-consistent at that one structure and spin, from HSE06's orbitals. To show the one k-point's error, which is probably smaller in the hybrids, PBEsol was also run on a 2×2×2 Monkhorst–Pack mesh. It leaves out the frozen core's polarisation at As, Cl and Ga. No quadrupole coupling is given for Ga, as the field gradient there depends too much on the PAW file or on spin–orbit coupling. The calculation is scalar-relativistic, with no spin–orbit coupling, and so has no g shift and no orbital term. It has no vibrations either. Nuclear spins, moments and abundances are from EasySpin's table, after Stone (IAEA INDC(NDS)-0658 and 0650).", "lab_check": "For nuclei other than transition-metal guests' own, the method passed its check against 73 measured couplings of 45 centres: HSE06's median error in a coupling's size was 7%, with 65 within 30%. DD-PBE0's was 7%, r²SCAN's 10% and PBEsol's 19%. HSE06's median error in 16 measured quadrupole couplings' sizes was 8%, and 58 of 71 centres had the point group of their source's model. Signs weren't checked, and many of the measured values were read from abstracts or from others' tables. Another 8 measured centres have no finished calculation.", "known_error": "In tests in HSE06 on a few centres, the largest coupling of the atom with the most spin changed by up to 7% in a cell twice as large (5 centres, in SiC, AlN, Si₃N₄ and HfO₂), by up to 3% with a higher cutoff and finer grids (9 centres), and by under 1% when relaxed further (10). In the first two of those tests, weaker couplings changed by up to 11% and 6%. All of those were at the Γ point. For five more centres in smaller cells of InGaZnO₄, In₂O₃ and ZnO, three of them at a mean-value point, the higher cutoff and finer grids changed none by over 4%. In narrower gaps the spin reaches further, and the errors are larger: for Se⁺ in Si, in PBEsol, 512 sites on a mesh changed the nearest Si's coupling by about 20%, and a weaker one by over a factor of two. Each PAW file was tested on a few small radicals or free ions, against all-electron X2C in PySCF in the same functional, with the coupling's operator by our own code. Each isotope below has VASP's error in a for the worst test with s-like spin, and for the worst with pure p or d spin, whose a comes from polarisation alone, where there was such a test. Those errors are percentages of the all-electron HSE06 value, and a positive one lies on the side away from zero. With p or d spin, much of r²SCAN's and PBEsol's difference from HSE06 in a is this error in the core's treatment, so b and the atoms' spins compare the functionals more fairly. The field gradients weren't tested in that way. Quadrupole couplings of B, Zn, Ga, Ge and In may be somewhat off. Searching 47 defects again, with three times the random moves, found a state that was over 0.1 eV lower at 5 of their 154 stable charges (3%), all in oxides.", "definitions": "Couplings are for H = S·A·I, with the state's whole spin S, and include the sign of the isotope's magnetic moment. The isotropic part a is the contact term. The axial part b is half of the dipolar principal value of largest size, so an axial tensor has a + 2b along its axis and a − b across it. At g = 2, 28.0 MHz splits a line by 1 mT. Vzz is the electric field gradient's principal value of largest size, and η is |Vxx − Vyy|/|Vzz|. In the methods other than HSE06, b and Vzz are from the principal values whose axes lie nearest to HSE06's. An atom's spin is the net spin, in electrons, of all the space that is nearer to it than to any other atom, so a vacancy's is shared among its neighbours. The parts by angular momentum are those within its PAW sphere, which misses much of a diffuse orbital and can take in some of a neighbour's. Places are in Å from the defect's middle. They and the axes are in the Cartesian frame of the primitive cell below. A small v is a vacancy.", "notes": ["In the search this charge was never the lowest, at any Fermi level in the gap, so it would be seen only out of equilibrium, as after light or irradiation."], "structure_in_HSE06": {"atoms_as_element_x_y_z_spin": ["Cl 0.00 0.00 0.00 0.08", "Ga 1.28 -1.83 1.28 0.01", "Ga -1.84 1.29 1.28 0.01", "Ga 1.28 1.29 -1.85 0.01", "Ga -1.76 -1.75 -1.76 0.42"]}, "spin_on_all_atoms_by_element": {"HSE06": {"As": 0.29, "Cl": 0.08, "Ga": 0.63}, "DD-PBE0": {"As": 0.32, "Cl": 0.07, "Ga": 0.61}, "r²SCAN": {"As": 0.3, "Cl": 0.07, "Ga": 0.62}, "PBEsol": {"As": 0.33, "Cl": 0.07, "Ga": 0.6}, "PBEsol on the mesh": {"As": 0.33, "Cl": 0.07, "Ga": 0.6}}, "isotopes": {"³⁵Cl": {"I": "3/2", "γ/2π_MHz/T": 4.177, "Q_barn": -0.0817, "natural_abundance_percent": 75.78, "tests_on_radicals": {"with s-like spin": {"all_electron_a_in_HSE06_MHz": 75.1, "VASP's_error_percent": {"HSE06": 2, "r²SCAN": -10, "PBEsol": 9}}, "with pure p spin": {"all_electron_a_in_HSE06_MHz": -17.0, "VASP's_error_percent": {"HSE06": -28, "r²SCAN": 82, "PBEsol": -97}}, "VASP's_error_in_b_in_HSE06_percent": 0}}, "⁶⁹Ga": {"I": "3/2", "γ/2π_MHz/T": 10.248, "Q_barn": 0.171, "natural_abundance_percent": 60.108, "tests_on_radicals": {"with s-like spin": {"all_electron_a_in_HSE06_MHz": 1783, "VASP's_error_percent": {"HSE06": 1, "r²SCAN": -4, "PBEsol": 1}}, "with pure p spin": {"all_electron_a_in_HSE06_MHz": -310, "VASP's_error_percent": {"HSE06": 6, "r²SCAN": 39, "PBEsol": 2}}, "VASP's_error_in_b_in_HSE06_percent": 3}}, "⁷⁵As": {"I": "3/2", "γ/2π_MHz/T": 7.315, "Q_barn": 0.314, "natural_abundance_percent": 100.0, "tests_on_radicals": {"with s-like spin": {"all_electron_a_in_HSE06_MHz": 1127, "VASP's_error_percent": {"HSE06": 2, "r²SCAN": -3, "PBEsol": 3}}, "with pure p spin": {"all_electron_a_in_HSE06_MHz": -25.0, "VASP's_error_percent": {"HSE06": 43, "r²SCAN": 218, "PBEsol": -30}}, "VASP's_error_in_b_in_HSE06_percent": 1}}}, "about_the_shells": "No symmetry was imposed on the runs. The approximate point group has those of the crystal's operations that keep the nearby atoms within 0.07 Å (0.2 Å in a flexible network, if its bonds match), and the main spins and their couplings within 15%, in HSE06 or on a mesh if one was run. Spins and tensors are averaged over it, since the supercell and its k-point often have less symmetry than the defect. Where they split like nuclei by more than that, the group found is too low. A shell is the nuclei of one element that lie about as far from the defect's middle and whose principal values match within about 5% of the largest, by symmetry or by chance. Its values are their mean, and its place, neighbours and axis are those of one of them. Only the defect's own atoms, those with the most spin and the most strongly coupled are given, and none that lies nearly as close to the defect's image in the next cell. The values are for one frozen structure, whose spin can be gathered on fewer atoms than ESR finds. A real centre that hops or tunnels between like distortions shows their average, and one on another of the host's sites may differ.", "approximate_point_group": "C3v", "shells": [{"nucleus": "³⁵Cl", "count": 1, "role": "the defect's own", "place_Å": "0.00 0.00 0.00", "from_the_nearest_atom_with_the_most_spin_Å": 3.04, "neighbours": "3 Ga at 2.58 to 2.60 Å", "spin_on_each_atom": {"HSE06": 0.077, "DD-PBE0": 0.071, "r²SCAN": 0.075, "PBEsol": 0.065, "PBEsol on the mesh": 0.067}, "spin_in_its_sphere_in_HSE06": {"s": 0.014, "p": 0.026, "d": 0.002}, "isotropic_a_MHz": {"HSE06": 132, "DD-PBE0": 135, "r²SCAN": 131, "PBEsol": 135, "PBEsol on the mesh": 133}, "axial_b_MHz": {"HSE06": 6.77, "DD-PBE0": 5.9, "r²SCAN": 7.01, "PBEsol": 4.8, "PBEsol on the mesh": 5.47}, "principal_values_in_HSE06_MHz": [145, 125, 125], "axis_of_b_in_HSE06": "0.58 0.58 0.58", "quadrupole_coupling_eQVzz/h_MHz": {"HSE06": 23.1, "DD-PBE0": 21.5, "r²SCAN": 22.3, "PBEsol": 20.0, "PBEsol on the mesh": 20.2}, "η_in_HSE06": 0.0}, {"nucleus": "⁶⁹Ga", "count": 1, "role": "the one with the most spin in HSE06", "place_Å": "-1.76 -1.75 -1.76", "neighbours": "3 As at 2.45 to 2.46 Å", "spin_on_each_atom": {"HSE06": 0.422, "DD-PBE0": 0.36, "r²SCAN": 0.407, "PBEsol": 0.295, "PBEsol on the mesh": 0.304}, "spin_in_its_sphere_in_HSE06": {"s": 0.141, "p": 0.195, "d": -0.002}, "isotropic_a_MHz": {"HSE06": 2258, "DD-PBE0": 1890, "r²SCAN": 2155, "PBEsol": 1483, "PBEsol on the mesh": 1527}, "axial_b_MHz": {"HSE06": 78.7, "DD-PBE0": 67.7, "r²SCAN": 78.5, "PBEsol": 55.4, "PBEsol on the mesh": 56.9}, "principal_values_in_HSE06_MHz": [2415, 2179, 2179], "axis_of_b_in_HSE06": "0.58 0.58 0.58"}, {"nucleus": "⁶⁹Ga", "count": 3, "place_Å": "-4.59 -4.58 -1.74", "from_the_nearest_atom_with_the_most_spin_Å": 4.0, "neighbours": "4 As at 2.45 Å", "spin_on_each_atom": {"HSE06": 0.029, "DD-PBE0": 0.028, "r²SCAN": 0.029, "PBEsol": 0.025, "PBEsol on the mesh": 0.025}, "spin_in_its_sphere_in_HSE06": {"s": 0.01, "p": 0.01, "d": 0.004}, "isotropic_a_MHz": {"HSE06": 167, "DD-PBE0": 164, "r²SCAN": 168, "PBEsol": 144, "PBEsol on the mesh": 150}, "axial_b_MHz": {"HSE06": 5.55, "DD-PBE0": 4.85, "r²SCAN": 5.83, "PBEsol": 3.93, "PBEsol on the mesh": 3.95}, "principal_values_in_HSE06_MHz": [178, 163, 160], "axis_of_b_in_HSE06": "0.38 0.38 0.84"}, {"nucleus": "⁷⁵As", "count": 3, "place_Å": "-3.17 -0.32 -3.17", "from_the_nearest_atom_with_the_most_spin_Å": 2.46, "neighbours": "4 Ga at 2.44 to 2.46 Å", "spin_on_each_atom": {"HSE06": 0.058, "DD-PBE0": 0.054, "r²SCAN": 0.056, "PBEsol": 0.046, "PBEsol on the mesh": 0.048}, "spin_in_its_sphere_in_HSE06": {"s": 0.006, "p": 0.019, "d": 0.003}, "isotropic_a_MHz": {"HSE06": 127, "DD-PBE0": 110, "r²SCAN": 130, "PBEsol": 87.4, "PBEsol on the mesh": 87.2}, "axial_b_MHz": {"HSE06": 14.8, "DD-PBE0": 13.6, "r²SCAN": 14.8, "PBEsol": 11.4, "PBEsol on the mesh": 11.7}, "principal_values_in_HSE06_MHz": [157, 115, 110], "axis_of_b_in_HSE06": "0.59 -0.55 0.59", "quadrupole_coupling_eQVzz/h_MHz": {"HSE06": -10.9, "DD-PBE0": -11.8, "r²SCAN": -11.5, "PBEsol": -13.5, "PBEsol on the mesh": -12.4}, "η_in_HSE06": 0.04}, {"nucleus": "⁷⁵As", "count": 3, "place_Å": "-6.00 -5.99 -0.32", "from_the_nearest_atom_with_the_most_spin_Å": 6.16, "neighbours": "4 Ga at 2.45 Å", "spin_on_each_atom": {"HSE06": 0.021, "DD-PBE0": 0.021, "r²SCAN": 0.022, "PBEsol": 0.019, "PBEsol on the mesh": 0.02}, "spin_in_its_sphere_in_HSE06": {"s": 0.004, "p": 0.008}, "isotropic_a_MHz": {"HSE06": 82.2, "DD-PBE0": 87.8, "r²SCAN": 86.3, "PBEsol": 87.9, "PBEsol on the mesh": 91.1}, "axial_b_MHz": {"HSE06": 6.16, "DD-PBE0": 5.87, "r²SCAN": 6.47, "PBEsol": 5.0, "PBEsol on the mesh": 5.23}, "principal_values_in_HSE06_MHz": [94.5, 76.9, 75.2], "axis_of_b_in_HSE06": "-0.57 -0.57 0.59", "quadrupole_coupling_eQVzz/h_MHz": {"PBEsol": 1.23, "PBEsol on the mesh": 0.34}, "η_in_HSE06": 0.77}, {"nucleus": "⁷⁵As", "count": 3, "place_Å": "5.37 5.38 -0.31", "from_the_nearest_atom_with_the_most_spin_Å": 10.19, "neighbours": "4 Ga at 2.44 to 2.45 Å", "spin_on_each_atom": {"HSE06": 0.002, "DD-PBE0": 0.003, "r²SCAN": 0.003, "PBEsol": 0.004, "PBEsol on the mesh": 0.004}, "isotropic_a_MHz": {"HSE06": 12.0, "DD-PBE0": 19.1, "r²SCAN": 14.9, "PBEsol": 27.1, "PBEsol on the mesh": 21.9}, "axial_b_MHz": {"HSE06": 0.25, "DD-PBE0": 0.31, "r²SCAN": 0.32, "PBEsol": 0.32, "PBEsol on the mesh": -0.05}, "principal_values_in_HSE06_MHz": [12.5, 11.9, 11.6], "axis_of_b_in_HSE06": "-0.45 -0.45 0.77", "quadrupole_coupling_eQVzz/h_MHz": {"HSE06": -4.04, "DD-PBE0": -3.68, "r²SCAN": -3.95, "PBEsol": -3.16, "PBEsol on the mesh": -4.21}, "η_in_HSE06": 0.34}, {"nucleus": "⁷⁵As", "count": 6, "place_Å": "-0.31 -5.97 5.35", "from_the_nearest_atom_with_the_most_spin_Å": 8.39, "neighbours": "4 Ga at 2.45 to 2.46 Å", "spin_on_each_atom": {"HSE06": 0.001, "DD-PBE0": 0.002, "r²SCAN": 0.001, "PBEsol": 0.002, "PBEsol on the mesh": 0.002}, "isotropic_a_MHz": {"HSE06": 5.97, "DD-PBE0": 10.8, "r²SCAN": 7.35, "PBEsol": 17.0, "PBEsol on the mesh": 18.1}, "axial_b_MHz": {"HSE06": 0.25, "DD-PBE0": 0.33, "r²SCAN": 0.26, "PBEsol": 0.39, "PBEsol on the mesh": 0.33}, "principal_values_in_HSE06_MHz": [6.46, 5.78, 5.65], "axis_of_b_in_HSE06": "-0.23 -0.42 0.88", "quadrupole_coupling_eQVzz/h_MHz": {"HSE06": 7.6, "DD-PBE0": 7.55, "r²SCAN": 7.62, "PBEsol": 7.52, "PBEsol on the mesh": 6.65}, "η_in_HSE06": 0.38}], "agreement_between_methods": {"about": "Each is against HSE06. The overlap is 1 − Σ|s − s′|/Σ(|s| + |s′|) over all atoms, and is 1 where their spins are the same. The counts and the mean are over the shells above that have a principal value of 5 MHz or more in HSE06, and the mean is of the changes' sizes, in the principal value whose axis lies nearest to that of HSE06's largest.", "DD-PBE0": {"overlap_of_the_atoms'_spins": 0.91, "shells_with_the_same_sign_of_a": "7 of 7", "same_strongest_shell": true, "mean_change_in_the_largest_principal_value_percent": 25}, "r²SCAN": {"overlap_of_the_atoms'_spins": 0.97, "shells_with_the_same_sign_of_a": "7 of 7", "same_strongest_shell": true, "mean_change_in_the_largest_principal_value_percent": 8}, "PBEsol": {"overlap_of_the_atoms'_spins": 0.81, "shells_with_the_same_sign_of_a": "7 of 7", "same_strongest_shell": true, "mean_change_in_the_largest_principal_value_percent": 54}}, "host_crystal": {"space_group": "F-43m", "primitive_cell_Å": ["2.8340 -2.8341 0.0000", "-2.8340 0.0000 -2.8340", "2.8340 2.8341 0.0000"], "supercell_matrix": [[3, 6, 3], [3, 0, 3], [3, 0, -3]], "nearest_image_Å": 17}, "run_times": ["a rough start in PBEsol or PBEsol+U, an HSE06 relaxation, and the couplings in HSE06 and then in the three other methods, and in PBEsol on a mesh, in VASP (216 atoms): 6,149 s on 32 vCPUs (AMD EPYC)."]}